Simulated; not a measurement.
{"formula": "RbLiMoO4", "space_group": "Cc", "property": "surface energy and band edges", "of": {"face": "(0 0 1)", "terminations": ["half a plane of Rb, with LiO at 1.23 Å beneath it as cut", "half a plane of Rb, with O at 0.65 Å beneath it as cut"]}, "method": {"name": "r²SCAN on a slab", "program": "dft"}, "notes": ["Those differ slightly, which adds to the error of any difference between the runs, and can by itself fail a check.", "The cut leaves half of one plane on each side, and a face that ends in a whole plane can have very different values.", "The cut breaks 14.5 Rb–O (2.92 to 3.28 Å) and 3.6 Li–O (1.91 Å) bonds per nm², for the two new faces together.", "The slab's two sides differ, so its energy and stress are their means, and any pair of numbers is in the order of the terminations.", "The slab is bare and stoichiometric. A learned potential (PET-OMat) chose its cut.", "The remaining notes are on the crystal's structure and ground state.", "In a wide-gap oxide of Ti, V, Nb, Ta, Mo or W, the gap in r²SCAN is typically 0 to 15% below the measured edge of absorption, by our tests."], "caution": "Some of these results are doubtful; see the notes after them.", "structure": {"cell": {"a": 9.717, "b": 5.668, "c": 10.034, "beta": 111.07}, "sites": [["Rb", "4a", 0, 0.2187, 0], ["Li", "4a", 0.1194, 0.2407, 0.3708], ["Mo", "4a", 0.2444, 0.2499, 0.7468], ["O", "4a", 0.1152, 0.0594, 0.7783], ["O", "4a", 0.2022, 0.4546, 0.2739], ["O", "4a", 0.236, 0.2118, 0.5693], ["O", "4a", 0.4243, 0.1851, 0.8661]], "relaxed_in": "r²SCAN", "starting_structure": "a calculated one from the Materials Project", "slab": {"atoms": 84, "thickness_A": 28.1, "surface_cell": {"a": 5.62, "b": 9.79, "gamma": 90.5}}}, "values": {"mean_surface_energy_J_per_m2": null, "ionisation_energy_eV": null, "electron_affinity_eV": null}, "ground_state": {"method": "r²SCAN", "program": "dft", "energy_above_hull_meV_per_atom": 0, "magnetic_order": "none"}, "notes_on_the_results": {"notes": ["As cut, the slab has an electric field inside, from a polar cut or from charge that passes between its sides, and it wasn't relaxed. Another termination of this face needn't have one. Such a field tilts a slab's levels, and makes its energy depend on its thickness. So its figures are unreliable, and none is given as a value."], "on_the_method": {"known_error": "None applies, since it gives no value."}}, "run_times": {"this_property": ["The learned potential PET-OMat, first guess at the structure, which DFT may not use (14 atoms): 12 s on 4 vCPUs (AMD EPYC).", "The learned potential PET-OMat, screening and relaxations of candidate slabs, 5 runs (at most 128 atoms): from 98 s (1 face) to 15 min (15 faces) on 16 vCPUs (AMD EPYC), summing to 26 min.", "r²SCAN single point, 18 runs: from 9 s (28 atoms, 24 k-points) to 11 min (140 atoms, 30 k-points, cell with vacuum) on 16 vCPUs (AMD EPYC), summing to 37 min.", "r²SCAN single point, 3 runs (14 atoms): from 9 s to 17 s (both of those: 48 k-points) on 4 vCPUs, summing to 38 s.", "r²SCAN single point (14 atoms, 81 k-points): 37 s on 4 vCPUs (Intel Xeon Platinum 8175M).", "r²SCAN single point (56 atoms, 9 k-points, cell with vacuum): 4 s on one H100 GPU.", "r²SCAN single point, 2 runs: 17 s (28 atoms, 36 k-points) and 43 s (84 atoms, 6 k-points, cell with vacuum) on 16 vCPUs.", "r²SCAN relaxation in a fixed cell (56 atoms, 4 k-points, cell with vacuum, 6 steps): 2.2 min on 4 vCPUs (Intel Xeon Platinum 8259CL).", "r²SCAN relaxation in a fixed cell (84 atoms, 4 k-points, cell with vacuum, 5 steps): 42 s on 16 vCPUs (AMD EPYC).", "r²SCAN relaxation in a fixed cell, 2 runs (4 k-points, cell with vacuum): 50 s (84 atoms, 6 steps) and 2.4 min (140 atoms, 7 steps) on 16 vCPUs (AMD EPYC).", "r²SCAN single point with band energies, 2 runs (bands at 14 k-points, cell with vacuum): 1.8 min (84 atoms, 9 k-points) and 4.7 min (140 atoms, 6 k-points) on 16 vCPUs (AMD EPYC).", "r²SCAN single point with band energies, 2 runs (14 atoms, bands at 1 k-point): 10 s (24 k-points) and 10 s (30 k-points) on 4 vCPUs (Intel Xeon).", "HSE06 single point with band energies (14 atoms, 24 k-points, bands at 2 k-points): 16 s on 16 vCPUs (AMD EPYC).", "HSE06 single point (56 atoms, 4 k-points, cell with vacuum): 75 s on 16 vCPUs (AMD EPYC).", "r²SCAN single point, 4 runs (cell with vacuum): from 77 s (70 atoms, 8 k-points) to 12 min (70 atoms, 60 k-points) on 16 vCPUs (AMD EPYC), summing to 21 min.", "Together these used 26 vCPU-hours and 4 s of an H100.", "These runs were for 7 cuts of its faces together."]}}